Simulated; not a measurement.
{"formula": "ZnIn2TeSe3", "space_group": "P1", "property": "point defect", "of": {"defect": "Zn vacancy"}, "method": {"name": "DD-RSH-CAM supercell at one k-point, with the atoms held where r²SCAN+rVV10 left them after a search in PBEsol, and corrected for its size", "program": "VASP 6.6.1, with our DFT code for the band gap and the permittivities, and pydefect 0.10.1 for the correction"}, "notes": ["Charges from +4 to −2 were calculated, in a supercell of 49 atoms whose images lie 11.0 Å apart. There, at one mean-value k-point, away from Γ, VASP relaxed 49 defect structures with PBEsol, and then, with r²SCAN+rVV10, the best at each charge that the defect held. A relaxation stops, often at its first step in the second functional, once it is predicted to gain under 4 meV more in the first or 8 meV in the second, and that gain is counted. One that runs out of steps may have up to 50 meV left. The size correction (after Kumagai and Oba) uses a static permittivity of 10.3 to 11.1 by axis.", "Only the nearest neighbours are listed, so longer bonds may be left out.", "The remaining notes are on the crystal's structure and ground state.", "The gap in r²SCAN+rVV10 is typically 20 to 30% too narrow, by our tests."], "caution": "Some of these results are doubtful; see the notes after them.", "values": {"host_band_gap_eV": 1.98, "stable_charges": [2, 0, -1, -2], "further_charges_may_be_stable": true, "transition_levels": [{"charges": "+2/0", "above_valence_band_eV": 0.2, "below_conduction_band_eV": 1.78}, {"charges": "0/-1", "above_valence_band_eV": 0.71, "below_conduction_band_eV": 1.27}, {"charges": "-1/-2", "above_valence_band_eV": 1.06, "below_conduction_band_eV": 0.92}]}, "structure": {"cell": {"a": 5.817, "b": 5.836, "c": 7.105, "alpha": 113.3, "beta": 113.18, "gamma": 90.82}, "sites": [["Zn", "1a", 0, 0, 0], ["In", "1a", 0.2588, 0.7745, 0.5139], ["In", "1a", 0.4881, 0.5154, 0.0026], ["Te", "1a", 0.8619, 0.3536, 0.2822], ["Se", "1a", 0.0892, 0.1414, 0.7466], ["Se", "1a", 0.385, 0.9214, 0.26], ["Se", "1a", 0.6464, 0.6243, 0.7455]], "relaxed_in": "r²SCAN+rVV10", "starting_structure": "a calculated one from the Open Quantum Materials Database"}, "ground_state": {"method": "r²SCAN+rVV10", "program": "our DFT code", "energy_above_hull_meV_per_atom": 9, "magnetic_order": "none"}, "notes_on_the_results": {"notes": ["VASP then ran DD-RSH-CAM on eight of the defect's structures and on the perfect cell, with the atoms held. Those are the states that were stable in r²SCAN or might become so, and the hybrid hasn't tested any other charge. The valence-band top is the perfect cell's highest level, moved by r²SCAN's step from its k-point to the true top, and the gap of 2.0 eV is DD-RSH-CAM's by our DFT code. These values leave out spin–orbit coupling, which narrows the ground state's gap by 0.10 eV. DD-RSH-CAM's share of exact exchange falls from 100% at short range to 14% at long range, which is the inverse of the crystal's electronic permittivity, and is half way between at 0.4 Å.", "As the Fermi level rises through the gap, the defect's charge goes from +2 to 0, then −1, then −2. (+2/0) lies 0.20 eV above the valence-band top and 1.78 eV below the conduction-band bottom. It takes more than one electron at once, but there the charge +1 lies 0.04 eV higher, so near that a negative U isn't shown. (0/−1) lies 0.71 eV above the valence-band top and 1.27 eV below the conduction-band bottom. (−1/−2) lies 1.06 eV above the valence-band top and 0.92 eV below the conduction-band bottom.", "Counting from the valence-band top, the study from r²SCAN+rVV10's energies, in HSE06's gap of 1.7 eV, has (0/−1) unsettled at 0.29 eV; (−1/−2) at 0.96 eV. That puts (−1/−2) 0.70 eV below HSE06's conduction-band bottom. That study's energy at a charge of −1 isn't plain r²SCAN's, whose self-interaction tends to spread a carrier. The trapped hole's energy is taken from its orbital, as calculated in the same structure without that carrier.", "At a charge of −2, its 3 nearest Se (at first 2.47 Å away) move about 0.1 Å inwards, and its nearest Te (at first 2.64 Å away) moves about 0.3 Å inwards. At a charge of −1, with one unpaired electron and 61% of the atoms' spin on one Te, its 3 nearest Se (at first 2.47 Å away) move by up to 0.4 Å inwards, and its nearest Te (at first 2.64 Å away) moves about 0.25 Å inwards. At a charge of 0, one Te atom nearby moves 1.3 Å towards the site, and then has 1 Se at 2.70 Å and 2 In at 2.94 Å. At a charge of +2, one Se atom nearby moves 1.2 Å towards the site, and then has 1 Te at 2.71 Å and 2 In at 2.75 to 2.83 Å, while one other Se atom moves 0.9 Å away from the site, and 4 atoms have between them formed 2 Se–Te bonds of 2.65 to 2.71 Å.", "With self-interaction taken out, the study in r²SCAN traps a hole 0.96 eV from the valence-band top, at a charge of −1. Methods can differ by half an eV or more on such a carrier, even on one structure.", "At a charge of 0 or above, the vacancy's holes can bond the anions around it in many ways. So further starting structures brought those anions together, or moved one towards the empty site. The most promising new structures, if any, were also relaxed in r²SCAN+rVV10, and count where it finds them clearly lower. A still lower one isn't ruled out. That near the valence-band top, and at so high a charge, (+2/0) may not lie in the gap at all, given the error of the correction for the cell's size."], "on_the_method": {"known_error": "This sort of defect wasn't checked systematically, but donors' levels deeper than 0.1 eV were 0.4 eV from measured ones on average, and anion vacancies' 0.2 eV."}}, "run_times": {"this_property": ["Our DFT code, r²SCAN DFPT permittivity and Born charges with their ground state (7 atoms, 150 k-points, 648-point k-mesh for the density and further k-points of its own for the field's response): 4.0 min on 16 vCPUs (AMD EPYC).", "Our DFT code, RPA@r²SCAN dielectric matrix at one q-point with its ground state (7 atoms, 4 k-points, 832 empty bands, 150 eV screening cutoff): 47 s on 16 vCPUs (Intel Xeon).", "Our DFT code, DD-RSH-CAM single point (7 atoms, 100 k-points): 7.0 min on 16 vCPUs (Intel Xeon).", "Our DFT code, DD-RSH-CAM's screened stand-in single point with band energies (7 atoms, 100 k-points, bands at 2 k-points): 6.7 min on 16 vCPUs (Intel Xeon).", "Our DFT code, r²SCAN single point (7 atoms, 4×4×4 k-mesh): 17 s on 4 vCPUs (AMD EPYC).", "Our DFT code, r²SCAN single point (7 atoms, 240 k-points): 18 s on 16 vCPUs (AMD EPYC).", "Our DFT code, r²SCAN single point with band energies (7 atoms, 4×4×4 k-mesh, bands at 196 k-points): 18 s on 16 vCPUs (AMD EPYC).", "Our DFT code, r²SCAN single point with band energies (7 atoms, 4×4×4 k-mesh, bands at 7 k-points): 17 s on 4 vCPUs (AMD EPYC).", "Our DFT code, HSE06 single point with band energies (7 atoms, 100 k-points, bands at 2 k-points): 4.0 min on 16 vCPUs (AMD EPYC).", "Our DFT code, r²SCAN single point with band energies (7 atoms, 100 k-points, bands at 4 k-points): 18 s on 4 vCPUs (AMD EPYC).", "Our DFT code, r²SCAN DFPT Γ-point phonons, permittivity and Born charges with their ground state (7 atoms, 150 k-points, 648-point k-mesh for the density and further k-points of its own for the field's response): 4.7 min on 16 vCPUs (AMD EPYC).", "pydefect, finite-size charge corrections, 59 runs: 2 to 4 s each on 4 vCPUs, summing to 2.1 min.", "Its runs, timed or not, include those on the perfect crystal, and the semilocal search for the defect's structures."]}}